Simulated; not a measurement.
{"formula": "La3Cu3Sb4", "space_group": "I-43d", "property": "spin–orbit splittings at the band edges", "method": {"name": "r²SCAN with spin–orbit coupling", "program": "dft", "known_error": "In our tests on 11 semiconductors with no atom heavier than tellurium, r²SCAN's split-off energies were typically 5% under the measured ones (in Carrier and Wei, arXiv:cond-mat/0403409), while its gaps are usually too narrow, and its spin splittings have had only one test against measurement (Sakano et al., arXiv:1205.3005)."}, "notes": ["The bands, and so the gap, were made self-consistent with spin–orbit coupling, with no atom moved.", "Coordinates of k are in the reciprocal axes of the conventional cell."], "caution": "The crystal's structure or ground state is in some doubt; see the notes after the results.", "values": {"r²SCAN_gap_without_the_coupling_eV": 0.42, "r²SCAN_gap_with_the_coupling_eV": 0.32, "valence_top_at": "near k = (0.21, 0, 0)", "conduction_bottom_at": "Γ", "valence_spin_splitting_meV": 0, "conduction_spin_splitting_meV": 0}, "structure": {"cell": {"a": 9.888}, "sites": [["La", "12a", 0.375, 0, 0.25], ["Cu", "12b", 0.875, 0, 0.25], ["Sb", "16c", 0.0779, 0.0779, 0.0779]], "relaxed_in": "r²SCAN", "starting_structure": "a calculated one from the Materials Project"}, "ground_state": {"method": "r²SCAN", "program": "dft", "energy_above_hull_meV_per_atom": 0, "magnetic_order": "none"}, "notes_on_the_results": {"notes": ["Without the coupling, neither edge is a threefold level that lies clear of the other bands, so no split-off energy is given.", "Spins at the valence edge: the band's two branches lie within 1 meV of each other. The edge lies 0.132 Å⁻¹ from Γ, where time reversal makes them meet, and 32 meV higher than the band there. That is more than the splitting, so the edge has been moved by something else, and no linear coefficient describes it.", "Spins at the conduction edge: the band's two branches lie within 1 meV of each other. At Γ the level is fourfold, or nearly, so no one linear coefficient describes it.", "The remaining notes are on the crystal's structure and ground state.", "The ground state's band edges weren't searched for again with spin–orbit coupling, so its gap with that may be too wide.", "In r²SCAN, a gap as narrow as this crystal's is often half the real one, or less."]}, "run_times": {"this_property": ["r²SCAN+SOC single point with band energies (20 atoms, 32 k-points, with a search for the band edges over many further k-points): 2.0 min on 16 vCPUs (AMD EPYC)."]}}